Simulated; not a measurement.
{"formula": "Sc8RhGa2", "space_group": "C2/m", "property": "orbital make-up of the electronic states", "method": {"name": "r²SCAN, with Löwdin's projections of the states", "program": "our DFT code", "known_error": "In our tests on 61 crystals, our DFT code and VASP agreed within 0.05 eV on a centre and 1 point on a share nine times in ten, but another choice of orbitals often changes a share by 10 to 60% of itself, and typically moves a centre by 0.1 eV, or by 0.3 for an early metal's d and 0.7 for a metal's p."}, "notes": ["Our DFT code projects the states on free atoms' orbitals, made orthogonal by Löwdin's method, and our own script averages over energy, so counts and shares are approximate.", "A shell's centre is the mean energy of the middle 80% of its filled states, over all its element's atoms, and its marks are the means around their 10% and 90% points. Its count includes its share of the bonds, so a formally empty shell has one too.", "Energies are from the Fermi level, and states are counted down to −12 eV, or −17 for Sc 3d, Ga 4s and Ga 4p. A shell may have gaps between its marks, so its centre is a mean and needn't be a level. Weight in a distant band can pull a mark far out, and the centre too.", "Densities of states are of both spins, and are converged to about 5%, except beside narrow peaks and in dips. Those at the Fermi level are averaged over about 0.1 eV, so beside a steep edge they take in its tail.", "The rest of the states lies in shells that aren't named, such as most elements' outer s, or in no orbital, as between the atoms. Most metals' empty p shells aren't projected on, so their neighbours' counts and shares take in part of that weight.", "The d shell of Sc is wide enough to take in part of the neighbours' states, so its weight in the filled states and at the Fermi level can be too high.", "The remaining notes are on the crystal's structure and ground state.", "r²SCAN can give a metal moments that are too large, or that the real one lacks, and can choose the wrong order."], "structure": {"cell": {"a": 16.1, "b": 4.732, "c": 6.692, "beta": 114.56}, "sites": [["Sc", "4i", 0.0941, 0, 0.4333], ["Sc", "4i", 0.1619, 0, 0.9478], ["Sc", "4i", 0.3039, 0, 0.7133], ["Sc", "4i", 0.4808, 0, 0.2109], ["Rh", "2a", 0, 0, 0], ["Ga", "4i", 0.3271, 0, 0.3235]], "relaxed_in": "r²SCAN", "starting_structure": "a calculated one from the Alexandria database"}, "values": {"filled_shells": {"Sc 3d": {"electrons_per_atom": 1.8, "centre_eV": -1.4, "lower_mark_eV": -3.6, "upper_mark_eV": -0.2}, "Rh 4d": {"electrons_per_atom": 8.4, "centre_eV": -3.07, "lower_mark_eV": -3.4, "upper_mark_eV": -2.4}, "Ga 4s": {"electrons_per_atom": 1.3, "centre_eV": -6.63, "lower_mark_eV": -7.3, "upper_mark_eV": -4.3}, "Ga 4p": {"electrons_per_atom": 2.9, "centre_eV": -2.06, "lower_mark_eV": -3.6, "upper_mark_eV": -0.9}}, "states_at_the_fermi_level_per_eV_per_atom": 0.51, "mean_states_per_eV_per_atom_in_ranges_from_the_fermi_level": {"−1.5 to 0 eV": 0.78, "−0.3 to 0 eV": 0.87, "0 to 0.3 eV": 0.64, "0 to 1.5 eV": 1.24}, "shares_at_the_fermi_level_percent": {"Sc 3d": 79, "Ga 4p": 5, "Rh 4d": 2, "the rest": 13}, "states_at_the_fermi_level_per_eV_per_atom_of_its_element": {"Sc 3d": 0.56, "Rh 4d": 0.13, "Ga 4s": 0.013, "Ga 4p": 0.13}}, "ground_state": {"method": "r²SCAN", "program": "our DFT code", "energy_above_hull_meV_per_atom": 68, "magnetic_order": "antiferromagnetic"}, "notes_on_the_results": {"notes": ["Within 1.5 eV of the Fermi level the density of states, per eV and atom and averaged over about 0.1 eV, is highest (1.59) at +0.95 eV. Within 1.5 eV of the Fermi level it is lowest (0.43) at −0.60 eV."]}, "run_times": {"this_property": ["Our DFT code, r²SCAN single point with density of states (22 atoms, 144 k-points, 700-point k-mesh for the density of states, spin-polarised): 7.0 min on 16 vCPUs (AMD EPYC)."]}}